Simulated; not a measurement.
{"material": "amorphous Al₆₃Hf₁₅Zr₁₅Y₇ oxynitride with 40% N", "nominal_atomic_percent": {"Al": 26.53, "Hf": 6.32, "N": 23.16, "O": 34.74, "Y": 2.95, "Zr": 6.32}, "how_its_cells_were_made": "The learned potential PET-MAD-S 1.6 cooled 6 melts of about 97 atoms (starting temperature 3300 to 3800 K) at 72 to 84 K/ps, with its pressure corrected to DFT's, to 45% of their starting temperature, and then to 300 K in a few ps. VASP, in r²SCAN+rVV10 without spin, then relaxed each glass's atoms and volume at 0 K. Springs kept the hot anions from pairing. So fast a quench leaves more disorder than a real glass has, and the composition may really crystallise or unmix.", "cell": "Number 5 of 6. One cell's values scatter about the glass's.", "atoms_in_the_cell": {"Al": 25, "Hf": 6, "N": 22, "O": 33, "Y": 3, "Zr": 6}, "structure": {"method": "A learned potential's quench, last relaxed in r²SCAN+rVV10 by our DFT code.", "cubic_cell_side_angstrom": 10.473, "positions_angstrom": {"Al": [[1.65, 3.23, 8.1], [6.0, 8.87, 2.37], [7.65, 8.31, 10.19], [3.01, 9.53, 10.37], [10.1, 10.01, 4.42], [4.22, 2.22, 4.13], [4.03, 0.46, 2.32], [1.84, 1.42, 4.69], [6.72, 5.64, 7.55], [7.51, 0.56, 0.47], [5.7, 4.15, 5.33], [9.38, 1.26, 6.66], [10.44, 4.07, 1.45], [10.14, 3.8, 4.6], [8.52, 6.54, 1.26], [2.28, 2.14, 1.53], [2.2, 6.88, 1.84], [6.41, 2.41, 1.84], [10.09, 7.01, 3.88], [2.89, 4.82, 0.28], [9.7, 1.43, 1.82], [3.36, 0.79, 7.18], [5.07, 7.12, 10.13], [7.96, 4.67, 3.18], [9.27, 3.71, 7.67]], "Hf": [[0.24, 9.1, 1.04], [7.28, 7.37, 4.6], [6.32, 2.11, 7.24], [7.14, 0.74, 4.33], [0.19, 6.06, 9.7], [0.24, 0.74, 9.2]], "N": [[9.43, 7.73, 0.17], [5.45, 1.42, 3.01], [9.39, 8.33, 5.05], [3.39, 0.74, 0.6], [6.69, 4.17, 1.96], [9.12, 4.94, 0.43], [1.25, 5.42, 0.97], [8.51, 6.47, 3.07], [1.31, 9.59, 9.58], [6.68, 9.43, 0.78], [0.59, 2.37, 0.9], [5.56, 4.23, 7.12], [3.91, 6.28, 0.76], [9.45, 3.58, 2.96], [9.34, 0.32, 0.16], [2.97, 6.62, 6.22], [6.86, 6.62, 0.21], [4.92, 0.95, 8.16], [2.76, 1.48, 3.16], [9.04, 0.96, 4.93], [3.15, 3.84, 9.22], [6.38, 2.18, 10.42]], "O": [[0.23, 4.39, 8.57], [3.43, 1.59, 5.64], [0.38, 5.57, 4.61], [7.35, 8.76, 8.47], [8.21, 2.11, 7.78], [5.39, 6.5, 8.43], [4.34, 9.33, 2.84], [3.49, 9.52, 6.8], [7.95, 4.72, 8.42], [6.75, 5.22, 4.5], [4.2, 4.02, 4.34], [7.68, 6.76, 6.57], [2.97, 6.4, 3.43], [2.46, 4.05, 6.75], [7.1, 9.32, 3.71], [10.36, 7.29, 7.93], [2.17, 6.42, 8.97], [2.28, 8.53, 1.15], [5.65, 8.2, 5.86], [10.29, 10.38, 2.66], [1.19, 10.35, 5.19], [6.18, 2.46, 5.22], [9.1, 3.87, 5.96], [0.14, 2.24, 7.54], [1.23, 3.07, 4.76], [6.61, 0.2, 6.31], [9.75, 10.23, 7.6], [2.29, 1.51, 8.39], [7.89, 1.36, 2.14], [3.51, 3.46, 1.32], [5.71, 7.29, 3.23], [0.64, 7.69, 2.65], [4.29, 8.67, 9.42]], "Y": [[4.9, 5.39, 2.52], [3.81, 8.18, 4.71], [1.93, 8.15, 7.73]], "Zr": [[7.26, 4.5, 10.41], [5.53, 9.32, 7.55], [3.67, 5.34, 7.81], [2.3, 5.09, 4.99], [4.28, 2.11, 9.83], [8.98, 8.34, 7.11]]}}, "density": {"method": "The volume that VASP's r²SCAN+rVV10 gave after the learned potential's quench.", "known_error": "It was 4% from the measured density (root mean square) in 45 oxide glasses and dense films.", "g_per_cm3": 4.91}, "thermal_conductivity": {"method": "Calculated by the harmonic theory of Allen and Feldman, in r²SCAN+rVV10 without spin, by our plane-wave PAW DFT code. That relaxed the cell's atoms again at its volume, to 0.003 eV/Å, and found its force constants by perturbation theory, at 500 eV and Γ. They were interpolated to 4×4×4 wavevectors, with the long-ranged forces of the Born charges. A mode's diffusivity sums its couplings to the others by the heat flux, and we gave that sum's delta function a Gaussian's standard deviation of 1.5 meV, which is four spacings of the lower half of the modes. The modes have Bose–Einstein statistics, and the structure is frozen at every temperature. Anharmonicity, the long free paths of sound waves, any electrons' heat and a film's interfaces are left out.", "known_error": "It usually reads low, and it failed its check on films. For about 55 bulk oxide glasses at room temperature, it gave a median 0.8 of the measured value, and 0.65 to 1.1 for eight in ten. About a quarter of those were measured as diffusivities, which we multiplied by our own heat capacities. For 19 oxide and nitride films the median was 0.8 too, but that range was 0.5 to 1.6, and it predicted the changes between one laboratory's films no better than assuming none. In–Zn and In–Ga–Zn oxides read 0.45 to 0.75, and no oxide of Hf or Zr could be checked. Other temperatures are nearly unchecked, and the cold values can be much lower still, as Si₃N₄'s was at 100 K.", "at_300_k_w_per_m_k": 0.933, "along_x_y_and_z_at_300_k_w_per_m_k": [0.964, 0.962, 0.873], "by_temperature_w_per_m_k": {"100 K": 0.384, "150 K": 0.578, "200 K": 0.732, "250 K": 0.847, "300 K": 0.933, "400 K": 1.04, "500 K": 1.11, "600 K": 1.15}}, "dielectric_response": {"method": "Perturbation theory in r²SCAN+rVV10 by our DFT code, on a shifted 2×2×2 mesh, with the ions' part from the harmonic modes at Γ. One soft mode can dominate that part in a cell.", "known_error": "These weren't themselves checked against measurements. In 356 oxide cells both constants were a median 2% above those of a method in VASP, whose static constant erred by about 25% against measured oxides. That one was 1.6 to 1.8 times too high for five of nine films with much La or Zr, and only 0.4 to 0.6 of the four highest measured constants, those of Nb₂O₅, SrTa₂O₆, LaLuO₃ and a bismuth borate.", "electronic_dielectric_constant": 4.31, "static_dielectric_constant": 15.0, "mean_born_charges_e": {"Al": 2.74, "Hf": 4.49, "N": -2.66, "O": -2.29, "Y": 3.82, "Zr": 4.57}}, "run_times": ["r²SCAN+rVV10 relaxation, perturbation theory with a field and Allen–Feldman sums in our DFT code (95 atoms): 432 s on 16 vCPUs (AMD EPYC)."]}